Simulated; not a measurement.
{"formula": "LiY(BH4)4", "space_group": "P-42m", "property": "Seebeck coefficient against doping and temperature", "of": {"carriers": "electrons"}, "method": {"name": "Boltzmann equation at a constant relaxation time, on HSE06's bands with spin–orbit coupling, as our own script fitted them to its levels and r²SCAN's", "program": "The DFT code and BoltzTraP2 26.3.1", "known_error": "In our only tests with gaps over 1 eV in r²SCAN, on three oxides and TiCoSb, whose gaps reach 2.2 eV, it fell short of all 14 measured coefficients, typically by a third."}, "notes": ["BoltzTraP2 interpolated the bands from 125 k-points that symmetry leaves distinct, and misses further points near the edges by about 1 meV.", "Each mass is that of one parabolic band with as many electrons and the same conductivity or Seebeck coefficient.", "The values without an axis are for grains of all orientations side by side.", "While one sign of carrier conducts, the coefficient depends on how the relaxation time changes with energy, and not on its length. The second set of values has scattering in proportion to the density of states, which in doped crystals missed measurements by more, nearly always falling short, and sometimes had the wrong sign.", "Doping only moves the Fermi level in the static crystal's bands, which is crude at 10²¹ per cm³. Phonon drag and polarons are left out, and whether the crystal can be so doped or so heated isn't calculated.", "The remaining notes are on the crystal's structure and ground state.", "The gap in r²SCAN+rVV10 is typically 20 to 30% too narrow, by our tests."], "caution": "Some of these results are doubtful; see the notes after them.", "structure": {"cell": {"a": 6.127, "c": 5.538}, "sites": [["Li", "1a", 0, 0, 0], ["Y", "1d", 0.5, 0.5, 0], ["B", "4n", 0.2517, 0.2517, 0.2197], ["H", "4n", 0.131, 0.131, 0.3258], ["H", "4n", 0.2344, 0.2344, 0.9974], ["H", "8o", 0.2131, 0.4442, 0.2664]], "relaxed_in": "r²SCAN+rVV10", "starting_structure": "a calculated one from the Materials Project"}, "values": {"net_doping_per_cm3": [1e+18, 1e+19, 1e+20, 1e+21], "seebeck_coefficient_microvolt_per_K": {"300 K": [-669, -471, -275, -94], "600 K": [-737, -539, -341, -147], "900 K": [-777, -579, -381, -186]}, "seebeck_coefficient_with_scattering_by_density_of_states_microvolt_per_K": {"300 K": [-638, -440, -249, -84], "600 K": [-714, -515, -318, -123], "900 K": [-746, -548, -349, -151]}, "seebeck_coefficient_by_axis_microvolt_per_K": {"a": {"300 K": [-668, -470, -274, -95], "600 K": [-738, -540, -342, -148], "900 K": [-778, -580, -382, -187]}, "c": {"300 K": [-671, -473, -276, -91], "600 K": [-736, -538, -340, -145], "900 K": [-775, -577, -378, -183]}}, "conductivity_over_relaxation_time_1e18_per_ohm_m_s": {"300 K": [0.01, 0.1, 1.0, 10], "600 K": [0.01, 0.1, 1.0, 9.8], "900 K": [0.0094, 0.094, 0.94, 9.0]}, "conductivity_over_relaxation_time_by_axis_1e18_per_ohm_m_s": {"a": {"300 K": [0.01, 0.1, 0.99, 9.8], "600 K": [0.0096, 0.096, 0.96, 9.4], "900 K": [0.009, 0.09, 0.9, 8.7]}, "c": {"300 K": [0.011, 0.11, 1.1, 11], "600 K": [0.011, 0.11, 1.1, 11], "900 K": [0.01, 0.1, 1.0, 9.7]}}, "fermi_level_above_the_conduction_band_bottom_eV": {"300 K": [-0.14, -0.08, -0.02, 0.08], "600 K": [-0.33, -0.21, -0.09, 0.07], "900 K": [-0.53, -0.35, -0.17, 0.03]}, "conductivity_mass_in_electron_masses": {"300 K": [2.7, 2.7, 2.7, 2.7], "600 K": [2.8, 2.8, 2.8, 2.9], "900 K": [3.0, 3.0, 3.0, 3.1]}, "seebeck_mass_in_electron_masses": {"300 K": [3.9, 3.9, 3.9, 3.3], "600 K": [3.3, 3.3, 3.3, 3.0], "900 K": [3.0, 3.0, 3.0, 2.8]}, "highest_power_factor_over_relaxation_time_1e10_W_per_m_K2_s": {"300 K": 11, "600 K": 22, "900 K": 31}, "doping_at_that_power_factor_per_cm3": {"300 K": 4e+20, "600 K": 8e+20, "900 K": 1e+21}, "seebeck_coefficient_at_that_power_factor_microvolt_per_K": {"300 K": -157, "600 K": -169, "900 K": -186}, "gap_of_these_bands_eV": 6.92}, "ground_state": {"method": "r²SCAN+rVV10", "program": "dft", "energy_above_hull_meV_per_atom": 15, "magnetic_order": "none"}, "notes_on_the_results": {"notes": ["The bands are r²SCAN's, corrected by a fit to HSE06's own levels at 57 k-points. Near the edges the fit misses a point that is left out of it by about 2 meV, on average.", "The bands have a gap of 6.92 eV, against a gap of 6.06 eV in r²SCAN with spin–orbit coupling.", "Within 0.3 eV of their bottom, the conduction bands have minima at a point near k = (0.13, 0.13, 0) (one valley, in one spin–orbit branch), at a point near k = (0.13, 0.13, 0) (one valley, in one spin–orbit branch, 0.03 eV higher) and at Γ (one valley, shared by 2 bands, 0.27 eV higher). Here k is in the reciprocal axes of the conventional cell. Valleys with a barrier of under 15 meV between them count as one. Where the coupling parts the spins, a valley that is named for a point may lie beside it.", "The highest power factor is sought among the dopings of 10¹⁷ to 10²¹ per cm³ that give the coefficient the carriers' own sign, and leave the Fermi level within 0.5 eV of the gap. At 900 K it is still rising at one of those limits."]}, "run_times": {"this_property": ["r²SCAN single point, 2 runs (22 atoms): 9 s (48 k-points) and 15 s (180 k-points) on 4 vCPUs (AMD EPYC).", "r²SCAN single point with band energies (22 atoms, 48 k-points, bands at 55 k-points): 6 s on 16 vCPUs (AMD EPYC).", "r²SCAN single point with band energies, 2 runs (22 atoms, 48 k-points): 10 s (bands at 23 k-points) and 12 s (bands at 30 k-points) on 4 vCPUs (AMD EPYC).", "r²SCAN+SOC single point with band energies, 4 runs (22 atoms, 48 k-points): from 6 s (bands at 9 k-points) to 28 s (bands at 118 k-points) on 16 vCPUs (AMD EPYC), summing to 55 s.", "Gaussian-process model of a hybrid's correction to the bands, 3 runs: 1 to 4 s each on 4 vCPUs (AMD EPYC), summing to 7 s.", "HSE06+SOC single point with band energies, 2 runs (22 atoms, 36 k-points, light settings): 71 s (bands at 20 k-points) and 94 s (bands at 28 k-points) on 16 vCPUs (AMD EPYC).", "BoltzTraP2, band interpolation and Boltzmann transport (22 atoms, 26 bands, 125 irreducible k-points): 6 s on 4 vCPUs (AMD EPYC).", "BoltzTraP2, band interpolation and search for valleys (22 atoms, 26 bands, 125 irreducible k-points): 2 s on 4 vCPUs (AMD EPYC).", "Together these used 64 vCPU-minutes."]}}